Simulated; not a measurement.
{"formula": "Cs2MgSn3Se8", "space_group": "P2_12_12_1", "property": "a calculation that gave no result", "of": "relaxed structure and ground state", "method": {"name": "r²SCAN", "program": "ABINIT 10.8.3", "in_general": "The crystal is relaxed with density functional theory in ABINIT, a plane-wave PAW code, using r²SCAN, a meta-GGA functional, with spin. DFT starts from a learned potential's guess (PET-MAD or PET-OMat) where that lies near the starting structure, and from the starting structure too where the guess goes far. A few collinear magnetic orders are tried wherever a moment survives, and the relaxation keeps the starting symmetry unless such an order lowers it. All this is at 0 K, for perfectly ordered crystals, without zero-point energy, spin–orbit coupling, a Hubbard U or long-range dispersion forces. ABINIT's PAW files are the JTH set, which was made with PBE."}, "notes": ["Its times may leave out other runs that it had begun."], "structure": {"relaxed_in": null, "starting_structure": "a measured one from the Crystallography Open Database", "before_relaxation": {"space_group": "P2_12_12_1", "cell": {"a": 7.905, "b": 12.766, "c": 18.474}, "sites": [["Cs", "4a", 0.2457, 0.1827, 0.1551], ["Cs", "4a", 0.2492, 0.8699, 0.0535], ["Mg", "4a", 0.0204, 0.9972, 0.3473], ["Sn", "4a", 0.0065, 0.482, 0.6519], ["Sn", "4a", 0.2327, 0.4298, 0.9848], ["Sn", "4a", 0.2371, 0.4483, 0.3198], ["Se", "4a", 0.0085, 0.1151, 0.9523], ["Se", "4a", 0.0126, 0.1069, 0.7389], ["Se", "4a", 0.027, 0.8819, 0.2333], ["Se", "4a", 0.0344, 0.8746, 0.458], ["Se", "4a", 0.2313, 0.6232, 0.1569], ["Se", "4a", 0.2395, 0.6228, 0.9497], ["Se", "4a", 0.2435, 0.8651, 0.8513], ["Se", "4a", 0.2442, 0.6418, 0.3559]]}}, "notes_on_the_results": {"notes": ["Our own script stopped ABINIT's run of band energies, because its log had been silent for 30 minutes. But ABINIT logs only the first k-point of such a run, so it was probably still working. That is listed as an error, though the stop was ours."]}, "run_times": {"this_calculation": ["The learned potential PET-MAD, first guess at the structure, which DFT may not use (56 atoms): 27 s on 4 vCPUs (AMD EPYC).", "ABINIT, r²SCAN single point (56 atoms, 4 k-points, spin-polarised, light settings): 22 min on 32 vCPUs (Intel Xeon).", "The learned potential PET-OMat, finite-difference Hessian to precondition DFT's relaxation, 3 runs (56 atoms): 15 to 24 s each on 4 vCPUs, summing to 61 s.", "ABINIT, r²SCAN relaxation, 3 runs (56 atoms): from 1.7 h (4 k-points, 3 steps) to 6.1 h (4 k-points, 6 steps) on 16 vCPUs (AMD EPYC), summing to 11 h.", "ABINIT, r²SCAN single point with band energies, unfinished, 2 runs (56 atoms): 53 min (6 k-points) and 61 min (12 k-points) on 16 vCPUs (AMD EPYC).", "Together these used 212 vCPU-hours."]}}